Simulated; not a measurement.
{"formula": "C15H14BrNO2", "space_group": "P-1", "property": "relaxed structure and formation energy", "method": {"name": "r²SCAN+rVV10", "program": "dft", "known_error": "On molecular and organic crystals with hydrogen in our tests, none with a Hubbard U, it put 14 formation energies 0.1 eV per atom below their measured enthalpies, and made volumes 5% too small, on average. Its competing phases and elements may have used any of our builds. Put on one zero, their energies agreed within 0.13 meV per atom in nine of ten, but about one magnetic run in fifty ended in another state."}, "notes": ["The hull is built from a list of measured and predicted phases of these elements, in the same method. Most of those were relaxed by a learned potential and then loosely by DFT, which in a few left the potential's cell as it was.", "The formation energy leaves out zero-point energy, which matters with so much hydrogen, and in our tests those of compounds rich in N–H bonds lay 0.06 to 0.19 eV per atom below their measured enthalpies.", "The cohesive energy is relative to free atoms, and not to free molecules.", "An organic compound can lie far above the hull and still keep, since its bonds change only over high barriers.", "The groups are judged by their atoms' distances, and leave out bonds to metals.", "A label such as C1 counts that element's sites, in the structure's order.", "The formation energy is relative to graphite, H₂ molecules, O₂ molecules, N₂ molecules and solid Br₂.", "Our list of phases has no other structure of this formula, so none was compared.", "In a crystal of molecules, the gap in r²SCAN+rVV10 was typically 35 to 45% narrower than by G₀W₀ in our tests."], "structure": {"cell": {"a": 4.808, "b": 11.646, "c": 11.618, "alpha": 77.02, "beta": 85.75, "gamma": 85.16}, "sites": [["C", "2i", 0.0555, 0.4394, 0.3221], ["C", "2i", 0.0576, 0.4188, 0.8581], ["C", "2i", 0.0867, 0.5497, 0.2468], ["C", "2i", 0.0792, 0.1319, 0.0871], ["C", "2i", 0.1248, 0.637, 0.7052], ["C", "2i", 0.1956, 0.2412, 0.0064], ["C", "2i", 0.2335, 0.497, 0.8842], ["C", "2i", 0.2702, 0.6056, 0.8077], ["C", "2i", 0.2892, 0.0623, 0.1695], ["C", "2i", 0.32, 0.0648, 0.6779], ["C", "2i", 0.3658, 0.1053, 0.2646], ["C", "2i", 0.3907, 0.6036, 0.3732], ["C", "2i", 0.3885, 0.1095, 0.7722], ["C", "2i", 0.4148, 0.9548, 0.1521], ["C", "2i", 0.4391, 0.9576, 0.6584], ["H", "2i", 0.0089, 0.0776, 0.0309], ["H", "2i", 0.1092, 0.8405, 0.8644], ["H", "2i", 0.1704, 0.4127, 0.4015], ["H", "2i", 0.1927, 0.7144, 0.057], ["H", "2i", 0.1511, 0.7221, 0.6455], ["H", "2i", 0.2421, 0.5855, 0.4501], ["H", "2i", 0.2705, 0.1889, 0.2795], ["H", "2i", 0.2929, 0.1932, 0.7861], ["H", "2i", 0.3385, 0.4717, 0.966], ["H", "2i", 0.3603, 0.9192, 0.0787], ["H", "2i", 0.4085, 0.6651, 0.83], ["H", "2i", 0.3834, 0.9246, 0.5837], ["H", "2i", 0.5007, 0.6808, 0.3757], ["H", "2i", 0.4598, 0.4725, 0.6261], ["O", "2i", 0.2483, 0.6323, 0.2665], ["O", "2i", 0.4425, 0.2621, 0.0054], ["N", "2i", 0.0077, 0.3101, 0.9355], ["Br", "2i", 0.0649, 0.1555, 0.5695]], "relaxed_in": "r²SCAN+rVV10", "before_relaxation": {"source": "a measured one from the Crystallography Open Database", "space_group": "P-1", "cell": {"a": 4.851, "b": 12.083, "c": 12.265, "alpha": 74.61, "beta": 87.47, "gamma": 85.18}, "sites": [["C", "2i", 0.0351, 0.4382, 0.3177], ["C", "2i", 0.0645, 0.4203, 0.8586], ["C", "2i", 0.0674, 0.5471, 0.2445], ["C", "2i", 0.0897, 0.1328, 0.0791], ["C", "2i", 0.1321, 0.6345, 0.7111], ["C", "2i", 0.203, 0.2406, 0.002], ["C", "2i", 0.2319, 0.4964, 0.8871], ["C", "2i", 0.2684, 0.6032, 0.8116], ["C", "2i", 0.2947, 0.0637, 0.1642], ["C", "2i", 0.3257, 0.064, 0.6782], ["C", "2i", 0.3661, 0.1023, 0.255], ["C", "2i", 0.3674, 0.5996, 0.3693], ["C", "2i", 0.3854, 0.105, 0.767], ["C", "2i", 0.4222, 0.958, 0.1548], ["C", "2i", 0.4465, 0.9593, 0.6656], ["H", "2i", 0.0346, 0.0847, 0.0331], ["H", "2i", 0.0741, 0.8452, 0.8811], ["H", "2i", 0.1274, 0.4154, 0.3858], ["H", "2i", 0.145, 0.705, 0.063], ["H", "2i", 0.1539, 0.7064, 0.6617], ["H", "2i", 0.2386, 0.5774, 0.4315], ["H", "2i", 0.2848, 0.1723, 0.2629], ["H", "2i", 0.2991, 0.1741, 0.7753], ["H", "2i", 0.3189, 0.476, 0.9564], ["H", "2i", 0.3774, 0.9293, 0.0951], ["H", "2i", 0.3848, 0.653, 0.8292], ["H", "2i", 0.4021, 0.9315, 0.6052], ["H", "2i", 0.4569, 0.6654, 0.3758], ["H", "2i", 0.4962, 0.4631, 0.6294], ["O", "2i", 0.2238, 0.6276, 0.2659], ["O", "2i", 0.4476, 0.2578, 0.0005], ["N", "2i", 0.0149, 0.312, 0.9349], ["Br", "2i", 0.0778, 0.1539, 0.5661]]}}, "values": {"formation_energy_eV_per_atom": -0.138, "energy_above_hull_meV_per_atom": 224, "cohesive_energy_eV_per_atom": 5.0, "band_gap_eV": 3.27, "gap_is_direct": false, "least_direct_gap_eV": 3.61, "density_g_per_cm3": 1.69, "volume_Å3_per_atom": 9.56, "magnetic_order": "none", "covalent_groups_of_non_metals_per_formula_unit": {"C15H14BrNO2": 1}, "dimensions_of_bonding": 0, "is_polar": false, "nearest_neighbours_Å": {"H–N": 1.02, "C–H": 1.08, "C–O": 1.23, "C–C": 1.39, "C–Br": 1.9}, "neighbours": {"C1, C5, C7, C8, C11, C13, C14 and C15": "1 H at 1.08 Å and 2 C at 1.39 to 1.40 Å (C–C–C 119 to 121°)", "C2": "2 C at 1.39 and 1.41 Å and 1 N at 1.41 Å", "C3": "1 O at 1.35 Å and 2 C at 1.39 and 1.41 Å", "C4": "2 H at 1.09 Å (106° apart) and 2 C at 1.50 and 1.52 Å (C–C–C 113°)", "C6": "1 O at 1.23 Å, 1 N at 1.35 Å (O–C–N 124°) and 1 C at 1.52 Å", "C9": "3 C (1 at 1.39, 1 at 1.40 and 1 at 1.50 Å)", "C10": "2 C at 1.39 Å (122° apart) and 1 Br at 1.90 Å", "C12": "3 H at 1.09 Å and 1 O at 1.42 Å", "H1, H2, H3, H5, H6, H7, H8, H9, H10, H11, H12, H13 and H14": "1 C at 1.08 to 1.09 Å", "H4": "1 N at 1.02 Å, facing 1 O at 1.87 Å (N–H···O 159°)", "O1": "2 C at 1.35 and 1.42 Å (117° apart)", "O2": "1 C at 1.23 Å", "N": "1 H at 1.02 Å and 2 C at 1.35 and 1.41 Å (C–N–C 126°)", "Br": "1 C at 1.90 Å"}, "lowest_mixture_of_other_formulas": [{"formula": "C", "share_of_atoms": 0.409}, {"formula": "CH4", "space_group": "I-43m", "share_of_atoms": 0.227, "formation_energy_eV_per_atom": -0.258, "structure_is_from": "the Materials Project"}, {"formula": "H2O", "space_group": "R-3", "share_of_atoms": 0.182, "formation_energy_eV_per_atom": -1.067, "structure_is_from": "the Materials Project"}, {"formula": "NH4Br", "space_group": "P-43m", "share_of_atoms": 0.182, "formation_energy_eV_per_atom": -0.6, "structure_is_from": "the Materials Project"}], "energy_above_that_mixture_meV_per_atom": 224}, "measured": ["Measured at an unlisted temperature: a = 4.851 Å, b = 12.083 Å, c = 12.265 Å, α = 74.61°, β = 87.47° and γ = 85.18° (Xiao et al., Acta Crystallographica E, 2010; COD 2224645). The relaxed volume is 8.7% smaller. In the measured cell, the relaxed fractional coordinates put every atom but H within 0.15 Å of its measured place, and every H within 0.33 Å. A measured place of H is often rough, above all where it was found with X-rays, which hardly see H and put it too near the atom that it is bonded to."], "notes_on_the_results": {"notes": ["DFT reaches this structure both by itself and after a learned potential has taken the relaxation's first steps. No distortion of lower symmetry was looked for, except any that an order of spins or orbitals brings, so the crystal may be unstable against one.", "Its volume ends 9% smaller than in the measured structure from which it began. The calculation leaves out thermal and zero-point expansion.", "The strongest bonds, judged by their lengths, form separate C₁₅H₁₄O₂NBr groups, and the shortest contact between those is H–O at 1.87 Å. Between atoms other than H it is O–N at 2.84 Å.", "No moments survive from a start with parallel spins.", "The band gap is indirect, from the zone-boundary point k = (0.5, 0, 0) to Γ. The least direct gap lies at Γ. Here k is in the reciprocal axes of the conventional cell."]}, "run_times": {"relaxation_and_ground_state": ["The learned potential PET-MAD, first guess at the structure, which DFT may not use (66 atoms): 36 s on 4 vCPUs (AMD EPYC).", "r²SCAN+rVV10 single point, 2 runs (66 atoms, 16 k-points, spin-polarised): 34 to 47 s each on 16 vCPUs (Intel Xeon).", "r²SCAN+rVV10 relaxation, 5 runs (66 atoms): from 11 s (12 k-points, 2 steps) to 57 s (16 k-points, 14 steps) on 16 vCPUs (Intel Xeon), summing to 2.9 min.", "r²SCAN+rVV10 single point with band energies, 2 runs (66 atoms, 16 k-points): 37 s (bands at 95 k-points) and 50 s (bands at 44 k-points) on 16 vCPUs (Intel Xeon).", "Together these used 93 vCPU-minutes."]}}